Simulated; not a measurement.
{"formula": "In5P3S3", "space_group": "Pmm2", "property": "piezoelectric response", "method": {"name": "r²SCAN+rVV10, from the Berry phases and stresses of strained cells, the Born charges and the vibrations at Γ, at 0 K, with the response to a field in r²SCAN", "program": "dft", "known_error": "In our tests of r²SCAN on three crystals like wurtzite, d₃₃ was 2 to 20% from the measured one, and a soft crystal's coefficients, or those whose electrons' and atoms' parts largely cancel, can be much further off."}, "notes": ["The coefficients are the independent ones of one domain, in Voigt's notation, with x along a and y in the plane of a and b. e is for a held strain, and d for a free crystal. Both change sign in the inverted crystal.", "The remaining notes are on the crystal's structure and ground state.", "The gap in r²SCAN+rVV10 is typically 20 to 30% too narrow, by our tests."], "structure": {"cell": {"a": 4.084, "b": 12.206, "c": 5.789}, "sites": [["In", "1a", 0, 0, 0], ["In", "2g", 0, 0.3456, 0.0117], ["In", "2h", 0.5, 0.1722, 0.5046], ["P", "1c", 0.5, 0, 0.2577], ["P", "2g", 0, 0.174, 0.761], ["S", "1b", 0, 0.5, 0.7552], ["S", "2h", 0.5, 0.3451, 0.2736]], "relaxed_in": "r²SCAN+rVV10", "starting_structure": "a calculated one, made by putting other elements into a structure from the Materials Project or the Crystallography Open Database and relaxing it with the learned potential PET-OMat"}, "values": {"largest_longitudinal_e_C_per_m2": 0.28, "largest_longitudinal_d_pC_per_N": 7.0, "largest_shear_d_pC_per_N": 16.6, "size_of_hydrostatic_d_pC_per_N": 0.1, "largest_longitudinal_g_mV_m_per_N": 75.3, "largest_thickness_coupling_k2_percent": 1.1, "largest_shear_thickness_coupling_k2_percent": 5.4, "largest_clamped_film_e31f_C_per_m2": 0.33, "largest_harvesting_figure_GPa": 1.2, "e_C_per_m2": {"e15": -0.13, "e24": -0.31, "e31": 0.11, "e32": -0.12, "e33": 0.03}, "d_pC_per_N": {"d15": -4.2, "d24": -16.6, "d31": 1.1, "d32": -2.0, "d33": 0.9}, "elastic_constants_GPa": {"C11": 94.3, "C12": 14.5, "C13": 31.5, "C22": 85.2, "C23": 30.5, "C33": 55.7, "C44": 18.5, "C55": 30.6, "C66": 5.2}}, "ground_state": {"method": "r²SCAN+rVV10", "program": "dft", "energy_above_hull_meV_per_atom": 42, "magnetic_order": "none"}, "notes_on_the_results": {"notes": ["The longitudinal e is largest in size along (x, y, z) = (0.00, 0.82, 0.57), at −0.28 C/m². Of that, +0.68 comes from the electrons with the atoms held, and −0.96 from the atoms' shifts.", "A plate's most nearly longitudinal thickness vibration has a coupling k² of up to 1.1%, with the plate's normal along (x, y, z) = (0.00, 0.78, 0.63). Along it, the static permittivity with the cell held is 10.1, and the stiffness against stretching is 72 GPa. A shear thickness vibration's k² is up to 5.4%, with the normal along b. Its motion is along (x, y, z) = (0.00, 0.00, 1.00), with an e of 0.31 C/m² in size and a stiffness at zero field of 18.5 GPa. The static permittivity along that normal is 10.1.", "In a film that its substrate holds in the plane, the transverse coefficient e₃₁,f, which is the charge on its faces for a stretch in the plane, is up to 0.33 C/m² in size, with the film's normal along (x, y, z) = (0.00, 0.81, 0.59). With that normal, e₃₁,f is +0.33 C/m² for a stretch along (x, y, z) = (0.00, −0.59, 0.81), against +0.17 for one across that. Of the +0.33, −0.63 comes from the electrons with the atoms held, and +0.96 from the atoms' shifts, to which the vibration at 293 cm⁻¹ (65% S, 19% In and 16% P, by kinetic energy) gives +0.52. The harvesting figure e₃₁,f²/ε is up to 1.2 GPa, with the normal along (x, y, z) = (0.00, 0.81, 0.59), where the film's relative permittivity is 10.2.", "In size, the largest longitudinal d is 7.0 pC/N, along (x, y, z) = (0.00, 0.83, 0.56). The largest voltage coefficient g of a plate with electrodes on its faces, which is d over the free crystal's permittivity, both along its normal, is 75.3 mV m/N, along (x, y, z) = (0.00, 0.82, 0.57). The largest shear coefficient of any cut is 16.6 pC/N in size, with the field along b, and the shear in a plane that contains the field. The hydrostatic coefficient, which is the polarisation that an equal pressure on all sides gives, is 0.1 pC/N in size. For a field along the polar axis, in whichever sense gives the larger result, the least of the three principal strain coefficients is −1.1 pC/N."]}, "run_times": {"this_property": ["r²SCAN+rVV10 finite-difference Γ-point phonons with their ground state (11 atoms, 80 k-points): 86 s on 16 vCPUs (Intel Xeon).", "r²SCAN DFPT permittivity and Born charges with their ground state (11 atoms, 80 k-points, 352-point k-mesh for the density and further k-points of its own for the field's response): 47 s on 16 vCPUs (AMD EPYC 9R45).", "r²SCAN+rVV10 single point with Berry-phase polarisation (11 atoms, 144 k-points): 31 s on 4 vCPUs (Intel Xeon).", "r²SCAN+rVV10 single point with Berry-phase polarisation, 6 runs (11 atoms, 144 k-points): 11 to 17 s each on 16 vCPUs (Intel Xeon), summing to 82 s.", "Together these used 59 vCPU-minutes."]}}